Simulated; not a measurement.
{"formula": "RbPuGeSe3", "space_group": "P2_1/m", "property": "electric field gradients and quadrupole couplings", "method": {"name": "r²SCAN+rVV10", "program": "dft", "known_error": "In our tests on 74 crystals, none a known magnet or with a U, 83 quadrupole couplings lay typically 10% from the measured ones, but small ones can be far off, and in four salts with nearly degenerate d orbitals Fe's Mössbauer splittings were mostly 1.6 to 3 times too large."}, "notes": ["The gradients are for atoms at rest. Vzz is the tensor's principal value of largest size. A coupling is the size of eQVzz/h, for the isotope's tabulated quadrupole moment Q (Stone, IAEA, INDC(NDS)-0833, 2021). A site's number counts its element's sites in the structure's order.", "Spin–orbit coupling is left out, which can move the gradients at and beside Pu. In our tests it moved some heavy elements' by next to nothing, and Bi's in Bi₂Se₃ by over half.", "The gradients are those of the magnetic state, whose order, uneven filling of the orbitals or slight distortion can give a site a gradient or an asymmetry that the structure's symmetry forbids. Where it makes a site's atoms differ, the largest is given. An NQR line leaves out the hyperfine field of that order, which would split it.", "The remaining notes are on the crystal's structure and ground state.", "A partly filled 5f shell has several states in r²SCAN, and a calculation can end in one that is up to 0.1 eV per atom above the lowest, with another gap and another ranking of the magnetic orders.", "r²SCAN puts the filled 5f levels of plutonium too high and the empty ones too low, so the real gap may be much wider than r²SCAN's.", "The ground state's two gaps alone don't show whether spin–orbit coupling has inverted the bands.", "With spin–orbit coupling a gap in r²SCAN+rVV10 is usually too narrow, unless the bands are inverted, so it needn't be nearer the real one than the gap without.", "r²SCAN+rVV10 can choose the wrong magnetic order, or give one to a crystal that really has none."], "caution": "The crystal's structure or ground state is in some doubt; see the notes after the results.", "values": {"sites": {"Rb": {"Vzz_1e21_V_per_m2": -2.69, "asymmetry": 0.36, "Vzz_axis": "at 43° to its shortest bond (to Se)", "isotope": "87Rb", "quadrupole_coupling_size_MHz": 8.68, "highest_NQR_line_MHz": 4.43}, "Pu": {"Vzz_1e21_V_per_m2": null}, "Ge": {"Vzz_1e21_V_per_m2": -8.32, "asymmetry": 0.32, "isotope": "73Ge", "quadrupole_coupling_size_MHz": 39.4, "highest_NQR_line_MHz": 6.52}, "Se1": {"Vzz_1e21_V_per_m2": 24.7, "asymmetry": 0.1}, "Se2": {"Vzz_1e21_V_per_m2": 2.53, "asymmetry": 0.79}, "Se3": {"Vzz_1e21_V_per_m2": -22.0, "asymmetry": 0.78}}}, "structure": {"cell": {"a": 8.746, "b": 4.067, "c": 11.242, "beta": 108.07}, "sites": [["Rb", "2e", 0.2428, 0.25, 0.287], ["Pu", "2e", 0.6445, 0.25, 0.1582], ["Ge", "2e", 0.1247, 0.25, 0.5574], ["Se", "2e", 0.1004, 0.25, 0.768], ["Se", "2e", 0.6014, 0.25, 0.8923], ["Se", "2e", 0.6759, 0.25, 0.4276]], "relaxed_in": "r²SCAN+rVV10", "starting_structure": "a calculated one from the Alexandria database"}, "ground_state": {"method": "r²SCAN+rVV10", "program": "dft", "energy_above_hull_meV_per_atom": 47, "magnetic_order": "ferromagnetic", "kind_of_order_is_decided_in_this_method": false}, "notes_on_the_results": {"notes": ["In 10²¹ V/m², Vzz comes out as +12.2 (asymmetry 0.03) at Pu. That isn't given as a value, since the f shell may be partly filled, and this calculation can't be relied on for which of its orbitals are filled.", "The remaining notes are on the crystal's structure and ground state.", "The ground state's moments on plutonium are the spins alone, without the orbital moments that spin–orbit coupling brings. The real moments on plutonium, and their order, may be quite different, or they may vanish.", "The magnetic order is undecided, since the lowest states are too close to rank with confidence.", "The gap depends on the order: in r²SCAN+rVV10 and on the same k-points, another state, with opposed spins and no net moment, has a gap that is 0.07 eV wider."]}, "run_times": {"this_property": ["r²SCAN+rVV10 single point with electric field gradients (24 atoms, 60 k-points, spin-polarised): 11 min on 16 vCPUs (Intel Xeon)."]}}